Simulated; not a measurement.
{"formula": "K2CaP2O7", "space_group": "P2_1/c", "property": "band gap", "method": {"name": "HSE06, without phonons or spin–orbit coupling, but for the values that name the coupling", "program": "dft"}, "structure": {"cell": {"a": 9.807, "b": 5.681, "c": 14.211, "beta": 117.59}, "sites": [["K", "4e", 0.0092, 0.2358, 0.1353], ["K", "4e", 0.4656, 0.2308, 0.3208], ["Ca", "4e", 0.2685, 0.2379, 0.5194], ["P", "4e", 0.1714, 0.7445, 0.142], ["P", "4e", 0.322, 0.7196, 0.3744], ["O", "4e", -0.0008, 0.7379, 0.0691], ["O", "4e", 0.1806, 0.7051, 0.7583], ["O", "4e", 0.2503, 0.5454, 0.6222], ["O", "4e", 0.2506, 0.5109, 0.1483], ["O", "4e", 0.284, 0.0309, 0.8917], ["O", "4e", 0.3055, 0.6049, 0.9486], ["O", "4e", 0.4695, 0.7406, 0.3651]], "relaxed_in": "r²SCAN", "starting_structure": "a measured one from the Crystallography Open Database"}, "values": {"band_gap_eV": 6.79, "gap_type": "direct", "valence_top_at": "Γ", "conduction_bottom_at": "Γ", "least_direct_gap_eV": 6.79, "band_gap_with_spin_orbit_eV": 6.79}, "ground_state": {"method": "r²SCAN", "program": "dft", "energy_above_hull_meV_per_atom": 0, "band_gap_eV": 5.72, "magnetic_order": "none"}, "notes_on_the_results": {"notes": ["Spin–orbit coupling doesn't change the gap in r²SCAN on this structure, and so is taken not to change HSE06's."], "on_the_method": {"known_error": "In our tests on 19 crystals other than halides to which it gave over 6 eV, HSE06 missed the measured gap, mostly an edge of absorption, by 0.65 eV on average, and was usually too narrow."}}, "run_times": {"this_property": ["HSE06 single point with band energies (48 atoms, 8 k-points, bands at 4 k-points): 46 s on 16 vCPUs (AMD EPYC).", "r²SCAN+SOC single point with band energies (48 atoms, 18 k-points, with a search for the band edges over many further k-points): 34 s on 16 vCPUs (AMD EPYC).", "Together these used 21 vCPU-minutes.", "Of these, the runs added for a study of the band edges with spin–orbit coupling (methods run: r²SCAN+SOC) used 9.1 vCPU-minutes.", "A calculation may also rest on runs that weren't added for it."]}}